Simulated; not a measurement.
{"formula": "ScBr3", "space_group": "C2/m", "property": "spin–orbit splittings at the band edges", "method": {"name": "r²SCAN with spin–orbit coupling", "program": "dft", "known_error": "In our tests on 11 semiconductors with no atom heavier than tellurium, r²SCAN's split-off energies were typically 5% under the measured ones (in Carrier and Wei, arXiv:cond-mat/0403409), while its gaps are usually too narrow, and its spin splittings have had only one test against measurement (Sakano et al., arXiv:1205.3005)."}, "notes": ["The bands, and so the gap, were made self-consistent with spin–orbit coupling, with no atom moved.", "The crystal has an inversion, which with time reversal keeps every level twofold, so no band's spins are split.", "Coordinates of k are in the reciprocal axes of the conventional cell.", "The remaining notes are on the crystal's structure and ground state.", "The gap of a halide in r²SCAN+rVV10 is typically 25 to 35% too narrow, by our tests."], "values": {"r²SCAN_gap_without_the_coupling_eV": 3.16, "r²SCAN_gap_with_the_coupling_eV": 3.04, "valence_top_at": "Γ", "conduction_bottom_at": "zone-boundary point k = (0, 1, 0)", "valence_spin_splitting_meV": 0, "valence_spin_splitting_coefficient_α_eV_Å": 0, "conduction_spin_splitting_meV": 0, "conduction_spin_splitting_coefficient_α_eV_Å": 0}, "measured": ["Measured on ScBr3 (R-3): optical gap 3.5 eV (p to d band edge, approximate, optical absorption)."], "structure": {"cell": {"a": 6.662, "b": 11.524, "c": 6.663, "beta": 109.31}, "sites": [["Sc", "4g", 0, 0.1665, 0], ["Br", "4i", 0.2281, 0, 0.2448], ["Br", "8j", 0.2457, 0.1748, 0.7592]], "relaxed_in": "r²SCAN+rVV10", "starting_structure": "a calculated one from the Alexandria database"}, "ground_state": {"method": "r²SCAN+rVV10", "program": "dft", "energy_above_hull_meV_per_atom": 0, "magnetic_order": "none"}, "notes_on_the_results": {"notes": ["Without the coupling, neither edge is a threefold level that lies clear of the other bands, so no split-off energy is given."]}, "run_times": {"this_property": ["r²SCAN single point, 2 runs (8 atoms): 8 s (36 k-points) and 13 s (180 k-points) on 4 vCPUs (Intel Xeon).", "r²SCAN single point with band energies, 2 runs (8 atoms, 36 k-points): 7 s (bands at 10 k-points) and 13 s (bands at 97 k-points) on 4 vCPUs (Intel Xeon).", "r²SCAN+SOC single point with band energies (8 atoms, 36 k-points, with a search for the band edges over many further k-points): 13 s on 16 vCPUs (Intel Xeon).", "Together these used 6.2 vCPU-minutes."]}}